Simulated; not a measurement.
{"formula": "Rb2ZnSe2", "space_group": "Ibam", "property": "spin–orbit splittings at the band edges", "method": {"name": "r²SCAN with spin–orbit coupling", "program": "dft", "known_error": "In our tests on 11 semiconductors with no atom heavier than tellurium, r²SCAN's split-off energies were typically 5% under the measured ones (in Carrier and Wei, arXiv:cond-mat/0403409), while its gaps are usually too narrow, and its spin splittings have had only one test against measurement (Sakano et al., arXiv:1205.3005)."}, "notes": ["The bands, and so the gap, were made self-consistent with spin–orbit coupling, with no atom moved.", "The crystal has an inversion, which with time reversal keeps every level twofold, so no band's spins are split.", "Coordinates of k are in the reciprocal axes of the conventional cell.", "The remaining notes are on the crystal's structure and ground state.", "The gap in r²SCAN+rVV10 is typically 20 to 30% too narrow, by our tests."], "values": {"r²SCAN_gap_without_the_coupling_eV": 2.75, "r²SCAN_gap_with_the_coupling_eV": 2.66, "valence_top_at": "near k = (0, 0, 0.19)", "conduction_bottom_at": "Γ", "valence_spin_splitting_meV": 0, "valence_spin_splitting_coefficient_α_eV_Å": 0, "conduction_spin_splitting_meV": 0, "conduction_spin_splitting_coefficient_α_eV_Å": 0}, "structure": {"cell": {"a": 7.098, "b": 13.625, "c": 6.515}, "sites": [["Rb", "8j", 0.1713, 0.3548, 0], ["Zn", "4a", 0, 0, 0.25], ["Se", "8j", 0.1834, 0.1008, 0]], "relaxed_in": "r²SCAN+rVV10", "starting_structure": "a calculated one, made by putting other elements into a structure from the Materials Project or the Crystallography Open Database and relaxing it with the learned potential PET-OMat"}, "ground_state": {"method": "r²SCAN+rVV10", "program": "dft", "energy_above_hull_meV_per_atom": 0, "magnetic_order": "none"}, "notes_on_the_results": {"notes": ["Without the coupling, neither edge is a threefold level that lies clear of the other bands, so no split-off energy is given."]}, "run_times": {"this_property": ["r²SCAN single point, 2 runs (10 atoms): 10 s (32 k-points) and 19 s (128 k-points) on 4 vCPUs (Intel Xeon).", "r²SCAN single point with band energies, 2 runs (10 atoms, 32 k-points): 11 s (bands at 11 k-points) and 25 s (bands at 61 k-points) on 4 vCPUs (Intel Xeon).", "r²SCAN+SOC single point with band energies (10 atoms, 32 k-points, with a search for the band edges over many further k-points): 10 s on 16 vCPUs (AMD EPYC).", "Together these used 7.0 vCPU-minutes."]}}